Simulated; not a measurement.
{"formula": "SnAs2Te4", "space_group": "Cmcm", "property": "plasma frequency and Fermi velocity", "method": {"name": "r²SCAN+rVV10", "program": "The DFT code and BoltzTraP2 26.3.1", "known_error": "In our tests on 28 metals, its plasma frequencies missed the measured ones by 13% in the median and were mostly too high, most of all in the magnets Fe and FeSn, at 1.7 and 2.6 times the measured."}, "notes": ["BoltzTraP2 interpolated the bands from 1656 irreducible k-points. The sums over the Fermi surface are at 300 K, without spin–orbit coupling. The plasma frequency is Drude's, unscreened. All electrons are taken to have one mean free path λ, which isn't calculated. Correlations that make electrons heavier are left out."], "caution": "Some of these results are doubtful; see the notes after them.", "values": {"plasma_frequency_eV": 0.4, "rms_fermi_velocity_1e5_m_per_s": 3.31, "resistivity_times_mean_free_path_1e-16_ohm_m2": null, "lowest_plasma_frequency_eV": 0.26, "highest_plasma_frequency_eV": 0.47, "resistivity_times_mean_free_path_along_best_axis_1e-16_ohm_m2": 833, "resistivity_times_mean_free_path_along_worst_axis_1e-16_ohm_m2": null}, "structure": {"cell": {"a": 4.14, "b": 13.683, "c": 14.435}, "sites": [["Sn", "4c", 0, 0.0771, 0.25], ["As", "8f", 0, 0.3568, 0.055], ["Te", "4a", 0, 0, 0], ["Te", "4c", 0, 0.4293, 0.25], ["Te", "8f", 0, 0.271, 0.6174]], "relaxed_in": "r²SCAN+rVV10", "starting_structure": "a calculated one from the Alexandria database"}, "ground_state": {"method": "r²SCAN+rVV10", "program": "dft", "energy_above_hull_meV_per_atom": 64, "magnetic_order": "none"}, "notes_on_the_results": {"notes": ["The plasma frequency is 0.47 eV along b, 0.45 along a and 0.26 along c, with a root mean square of 0.40. On their own k-mesh, these sums have 0.017 states per eV and atom at the Fermi level.", "The resistivity times λ is 833 × 10⁻¹⁶ Ω m² along b, 919 along a and 2300 along c, with a harmonic mean of 1100. A product of over 999 isn't given as a value, since it is only rough, and the k-mesh's noise can make it far too low.", "In this method it has few carriers, whose number rests on a slight overlap of the bands, so these figures are only rough.", "The remaining notes are on the crystal's structure and ground state.", "Another structure of this formula, one built by analogy in space group R-3m, lies 33 meV per atom below the crystal.", "The ground state's bands, in r²SCAN+rVV10, touch or overlap only slightly, and that functional can close a real gap."]}, "run_times": {"this_property": ["r²SCAN+rVV10 single point with band energies, 10 runs (14 atoms, 180 k-points): from 16 s (bands at 50 k-points) to 92 s (bands at 828 k-points) on 16 vCPUs, summing to 6.0 min.", "BoltzTraP2, band interpolation and Boltzmann transport, 5 runs (14 atoms): from 2 s (7 bands, 50 irreducible k-points) to 15 s (7 bands, 1,656 irreducible k-points) on 4 vCPUs (AMD EPYC), summing to 27 s.", "Together these used 98 vCPU-minutes."]}}